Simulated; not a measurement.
{"formula": "CaCr2O7", "space_group": "P2_1", "property": "piezoelectric response", "method": {"name": "r²SCAN, from the Berry phases and stresses of strained cells, the Born charges and the vibrations at Γ, at 0 K", "program": "dft", "known_error": "In our tests of r²SCAN on three crystals like wurtzite, d₃₃ was 2 to 20% from the measured one, and a soft crystal's coefficients, or those whose electrons' and atoms' parts largely cancel, can be much further off."}, "notes": ["The coefficients are the independent ones of one domain, in Voigt's notation, with x along a and y in the plane of a and b. e is for a held strain, and d for a free crystal. Both change sign in the inverted crystal.", "The remaining notes are on the crystal's structure and ground state.", "In a chromate or an alkali metal's vanadate, the gap in r²SCAN can be too wide, as four were by 15 to 23% in our tests."], "caution": "Some of these results are doubtful; see the notes after them.", "structure": {"cell": {"a": 6.745, "b": 7.249, "c": 7.215, "beta": 104.95}, "sites": [["Ca", "2a", 0.1295, 0, 0.0324], ["Cr", "2a", 0.2485, 0.9132, 0.571], ["Cr", "2a", 0.3527, 0.4981, 0.0871], ["O", "2a", 0.1093, 0.9855, 0.7079], ["O", "2a", 0.1745, -0.0011, 0.357], ["O", "2a", 0.198, 0.3215, 0.0368], ["O", "2a", 0.2018, 0.6773, 0.0515], ["O", "2a", 0.2496, 0.6967, 0.5658], ["O", "2a", 0.494, 0.4908, 0.32], ["O", "2a", 0.4921, 0.0022, 0.0467]], "relaxed_in": "r²SCAN", "starting_structure": "a calculated one from the Alexandria database"}, "values": {"largest_longitudinal_e_C_per_m2": 0.11, "largest_longitudinal_d_pC_per_N": null, "largest_shear_d_pC_per_N": null, "size_of_hydrostatic_d_pC_per_N": null, "largest_longitudinal_g_mV_m_per_N": null, "largest_thickness_coupling_k2_percent": 0.6, "largest_shear_thickness_coupling_k2_percent": 0.9, "largest_clamped_film_e31f_C_per_m2": 0.18, "largest_harvesting_figure_GPa": 0.68, "e_C_per_m2": {"e14": 0.01, "e16": -0.04, "e21": -0.12, "e22": -0.04, "e23": -0.19, "e25": -0.01, "e34": -0.04, "e36": 0.01}, "d_pC_per_N": null, "elastic_constants_GPa": {"C11": 65.5, "C12": 13.3, "C13": 23.1, "C22": 63.9, "C23": 6.9, "C33": 78.3, "C44": 5.7, "C55": 8.2, "C66": 13.1, "C15": 3.6, "C25": 1.8, "C35": -9.8, "C46": 1.4}}, "ground_state": {"method": "r²SCAN", "program": "dft", "energy_above_hull_meV_per_atom": 41, "magnetic_order": "none"}, "notes_on_the_results": {"notes": ["Strain coefficients, for a free crystal, as calculated but too unsure to count: d₁₄ = 2.6, d₁₆ = −3.7, d₂₁ = −0.7, d₂₂ = 0.0, d₂₃ = −2.7, d₂₅ = −4.1, d₃₄ = −8.0 and d₃₆ = 1.4 pC/N.", "The longitudinal e is largest in size along (x, y, z) = (−0.08, 0.62, 0.78), at −0.11 C/m². Of that, −0.11 comes from the electrons with the atoms held, and 0.00 from the atoms' shifts.", "A plate's most nearly longitudinal thickness vibration has a coupling k² of up to 0.6%, with the plate's normal along (x, y, z) = (−0.14, 0.71, 0.69). Along it, the static permittivity with the cell held is 5.5, and the stiffness against stretching is 45 GPa. A shear thickness vibration's k² is up to 0.9%, with the normal along (x, y, z) = (−0.39, 0.00, 0.92). Its motion is along (x, y, z) = (0.00, 1.00, 0.00), with an e of 0.05 C/m² in size and a stiffness at zero field of 5.8 GPa. The static permittivity along that normal is 5.2.", "In a film that its substrate holds in the plane, the transverse coefficient e₃₁,f, which is the charge on its faces for a stretch in the plane, is up to 0.18 C/m² in size, with the film's normal along b. With that normal, e₃₁,f is −0.18 C/m² for a stretch along (x, y, z) = (0.12, 0.00, 0.99), against −0.11 for one across that. Of the −0.18, −0.09 comes from the electrons with the atoms held, and −0.09 from the atoms' shifts, to which the vibration at 139 cm⁻¹ (65% O and 29% Ca, by kinetic energy) gives −0.10. The harvesting figure e₃₁,f²/ε is up to 0.68 GPa, with the normal along b, where the film's relative permittivity is 5.6.", "The strain coefficients d are too unsure to count one by one, since together they would change by more than a quarter with C₁₁, C₂₂, … C₆₆ each 1 GPa stiffer and the vibrations stiffer by their likely error. Most of that change comes from the vibrations, the lowest of which is at 30 cm⁻¹. So stiffened, the largest longitudinal d would be 2.9 pC/N, a plate's largest voltage coefficient g would be 60.5 mV m/N and the largest shear coefficient would be 6.5 pC/N. The hydrostatic coefficient is too unsure to count as a result, since a small error in the forces would change it by more than a quarter. For a field along the polar axis, in whichever sense gives the larger result, the least of the three principal strain coefficients is −0.6 pC/N. That is no further from zero than its error of 0.8 pC/N, so its sign isn't settled.", "Those oversensitive figures came out as follows: the largest longitudinal d 4.1 pC/N, a plate's largest g 82.6 mV m/N, the largest shear coefficient 8.8 pC/N and the hydrostatic coefficient 3.4 pC/N."]}, "run_times": {"this_property": ["r²SCAN DFPT Γ-point phonons, permittivity and Born charges with their ground state (20 atoms, 40 k-points, further k-points of its own for the field's response): 44 s on 16 vCPUs (AMD EPYC).", "r²SCAN single point with Berry-phase polarisation, 5 runs (20 atoms, 4×4×4 k-mesh): 61 to 67 s each on 4 vCPUs (Intel Xeon), summing to 5.3 min.", "r²SCAN single point with Berry-phase polarisation, 4 runs (20 atoms, 4×4×4 k-mesh): 9 to 24 s each on 16 vCPUs, summing to 61 s.", "Together these used 49 vCPU-minutes."]}}